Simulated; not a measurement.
{"formula": "SrC2", "space_group": "Immm", "property": "band gap", "method": {"name": "HSE06, without phonons or spin–orbit coupling, but for the values that name the coupling", "program": "dft", "known_error": "In our tests on 150 semiconductors to which it gave 1 to 4 eV, HSE06 missed the measured gap by 0.3 eV on average, and was up to about 1 eV too narrow in ionic ones."}, "notes": ["HSE06's band edges were sought on its k-mesh, at points where the ground state's bands lie at or near their edges, and where its own levels pointed to a narrower gap. So a place that symmetry doesn't fix is usually taken from those bands, and is only rough.", "Coordinates of k are in the reciprocal axes of the conventional cell."], "values": {"band_gap_eV": 3.92, "gap_type": "indirect", "valence_top_at": "near k = (0, 0.54, 0.02)", "conduction_bottom_at": "Γ", "least_direct_gap_eV": 4.17, "least_direct_gap_at": "Γ", "band_gap_with_spin_orbit_eV": 3.92}, "structure": {"cell": {"a": 4.078, "b": 5.068, "c": 5.685}, "sites": [["Sr", "2a", 0, 0, 0], ["C", "4h", 0, 0.1234, 0.5]], "relaxed_in": "r²SCAN", "starting_structure": "a calculated one from the Alexandria database"}, "ground_state": {"method": "r²SCAN", "program": "dft", "energy_above_hull_meV_per_atom": 16, "band_gap_eV": 2.92, "magnetic_order": "none"}, "notes_on_the_results": {"notes": ["Spin–orbit coupling doesn't change the gap in r²SCAN on this structure, and so is taken not to change HSE06's.", "The remaining notes are on the crystal's structure and ground state.", "Another structure of this formula, one from the Materials Project in space group C2/c, lies 9 meV per atom below the crystal."]}, "run_times": {"this_property": ["HSE06 single point with band energies, 2 runs (3 atoms, 192 k-points): 6 s (bands at 1 k-point) and 10 s (bands at 3 k-points) on 16 vCPUs (AMD EPYC).", "r²SCAN+SOC single point with band energies (3 atoms, 144 k-points, with a search for the band edges over many further k-points): 8 s on 4 vCPUs (AMD EPYC).", "Together these used 4.8 vCPU-minutes.", "Of these, the runs added for a study of the band edges with spin–orbit coupling (methods run: r²SCAN+SOC) used 32 vCPU-seconds.", "A calculation may also rest on runs that weren't added for it."]}}